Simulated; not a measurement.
{"formula": "Na2CaEuF8", "space_group": "I-4m2", "property": "effective masses", "method": {"name": "r²SCAN without spin–orbit coupling or phonons, as the bare bands' conductivity masses, averaged over each edge's carriers at 300 K", "program": "The DFT code and BoltzTraP2 26.3.1", "known_error": "Our tests don't cover masses that fail their checks, or that are from a gap under 0.1 eV."}, "notes": ["Carrier masses, by BoltzTraP2 on the DFT code's bands in r²SCAN without spin–orbit coupling, whose gap is 0.07 eV. They are averaged over the carriers in all of a band edge's valleys at 300 K, with one relaxation time, and over magnetic domains. Below, k is in the reciprocal axes of the conventional cell. The figures in these notes are only a guide, and aren't given as values.", "Values are capped at 50 mₑ. A heavier mass is only rough, and the interpolation's noise can make it far too light.", "The remaining notes are on the crystal's structure and ground state.", "r²SCAN puts Eu's filled 4f levels too high, which narrows the gap of a compound of divalent Eu or closes it, and its volume can be 5% too small. It also binds trivalent Eu too weakly, by about 0.6 eV for each Eu atom beyond its usual error, in our test against measurement.", "Beside the open 4f shell of trivalent Ce, Eu or Yb, the gap in r²SCAN usually opens at the 4f levels, and was 4 to 8 times too narrow in our tests on five oxides.", "r²SCAN can choose the wrong magnetic order, or give one to a crystal that really has none."], "caution": "Some of these results are doubtful; see the notes after them.", "structure": {"cell": {"a": 5.408, "c": 10.847}, "sites": [["Na", "2a", 0, 0, 0], ["Na", "2c", 0, 0.5, 0.25], ["Ca", "2b", 0, 0, 0.5], ["Eu", "2d", 0, 0.5, 0.75], ["F", "16j", 0.2355, 0.2576, 0.628]], "relaxed_in": "r²SCAN", "starting_structure": "a calculated one from the Alexandria database"}, "values": {"electron_mass_mₑ": null, "hole_mass_mₑ": null}, "ground_state": {"method": "r²SCAN", "program": "dft", "energy_above_hull_meV_per_atom": 6, "magnetic_order": "ferromagnetic", "kind_of_order_is_decided_in_this_method": false}, "notes_on_the_results": {"notes": ["Electrons, whose edge lies at the zone-boundary point k = (0.5, 0.5, 0): 7.01 mₑ in the ab plane and 230 along c, with a harmonic mean of 10.3. Their density-of-states mass, that of one band with both spins which would hold as many carriers as all their valleys do, is 7.69 mₑ. At the edge's own wavevector, the next band of its spin lies 0.42 eV higher. Among the states within 0.1 eV of the edge, that vertical distance falls to about 0.40 eV. The other spin's edge lies about 4.00 eV higher.", "Holes, whose edge lies at Γ: 5.63 mₑ in the ab plane and 2.09 along c, with a harmonic mean of 3.60. Their density-of-states mass, that of one band with both spins which would hold as many carriers as all their valleys do, is 2.67 mₑ. At the edge's own wavevector, the next band of its spin lies 0.12 eV lower. Among the states within 0.1 eV of the edge, that vertical distance falls to zero. The other spin's edge lies about 0.13 eV lower.", "With a gap under 0.1 eV the masses are unsure, since a slight error in the levels could close it, or change a light mass greatly.", "The remaining notes are on the crystal's structure and ground state.", "Its Eu has a moment of about 6 μB, which marks it as trivalent, or nearly so. The real trivalent ion has no moment in its ground state, since its orbital moment, which is left out here, cancels its spin. r²SCAN also puts its one empty majority-spin 4f level at or just above the Fermi level, which closes any real gap or makes it far too narrow.", "The magnetic order is undecided, since the lowest states are too close to rank with confidence.", "A distortion to a lower symmetry strains the crystal by up to 0.3% and shifts atoms by up to 0.04 Å, which is averaged out in the structure that is given."]}, "run_times": {"this_property": ["r²SCAN single point with band energies, 4 runs (12 atoms, 600 k-points, spin-polarised): from 31 s (bands at 79 k-points) to 55 s (bands at 299 k-points) on 16 vCPUs, summing to 2.9 min.", "BoltzTraP2, band interpolation and Boltzmann transport (12 atoms, 14 bands, 338 irreducible k-points): 8 s on 4 vCPUs (AMD EPYC).", "Together these used 47 vCPU-minutes."]}}